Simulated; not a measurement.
{"formula": "KCdGeAs2", "space_group": "P-1", "property": "relaxed structure and formation energy", "method": {"name": "r²SCAN+rVV10", "program": "dft", "known_error": "On compounds with a large volume per atom in our tests, it missed measured formation enthalpies by 0.06 eV per atom and volumes by 1.7% on average. Its competing phases and elements may have used any of our builds. Put on one zero, their energies agreed within 0.13 meV per atom in nine of ten, but about one magnetic run in fifty ended in another state."}, "notes": ["A learned potential took the relaxation's first steps, and DFT finished it. No distortion of lower symmetry was looked for, except any that an order of spins or orbitals brings, so the crystal may be unstable against one.", "The hull is built from a list of measured and predicted phases of these elements, in the same method. Most of those were relaxed by a learned potential and then loosely by DFT, which in a few left the potential's cell as it was.", "A label such as K1 counts that element's sites, in the structure's order.", "Our list of phases has no other structure of this formula, so none was compared."], "caution": "Some of these results are doubtful; see the notes after them.", "values": {"formation_energy_eV_per_atom": -0.392, "energy_above_hull_meV_per_atom": 0, "cohesive_energy_eV_per_atom": 2.88, "band_gap_eV": 1.03, "gap_is_direct": false, "least_direct_gap_eV": 1.13, "density_g_per_cm3": 4.79, "volume_Å3_per_atom": 25.93, "magnetic_order": "none", "dimensions_of_bonding": 3, "is_polar": false, "nearest_neighbours_Å": {"Ge–Ge": 2.43, "Ge–As": 2.44, "Cd–As": 2.64, "K–As": 3.29}, "neighbours": {"K1": "7 As at 3.29 to 3.82 Å and 1 K at 3.63 Å", "K2": "7 As at 3.31 to 3.62 Å and 1 K at 3.63 Å", "Cd1": "4 As (3 at 2.64 to 2.73 and 1 at 3.48 Å), 2 Cd at 3.06 and 3.39 Å and 2 Ge at 3.38 and 3.45 Å [CdAs₄ tetrahedron, uneven bonds, angles 94 to 117°; 1 more As at 3.98 Å]", "Cd2": "4 As at 2.65 to 2.88 Å, 2 Cd at 3.06 and 3.11 Å and 1 Ge at 3.06 Å [CdAs₄, with angles of 95 to 131°]", "Ge1": "1 Ge at 2.43 Å and 3 As (1 at 2.44, 1 at 2.47 and 1 at 2.48 Å) [GeAs₃, with angles of 112, 113 and 117°]", "Ge2": "1 Ge at 2.44 Å, 3 As (2 at 2.45 and 1 at 2.48 Å) and 2 Cd at 3.06 and 3.38 Å", "As1 and As3": "2 Ge at 2.44 to 2.48 Å, 1 Cd at 2.69 to 2.74 Å and 3 K at 3.29 to 3.47 Å", "As2": "1 Ge at 2.48 Å, 3 Cd (1 at 2.64, 1 at 2.65 and 1 at 3.48 Å) and 4 K at 3.39 to 3.62 Å", "As4": "1 Ge at 2.45 Å, 3 Cd (1 at 2.72, 1 at 2.73 and 1 at 2.88 Å) and 4 K at 3.43 to 3.82 Å"}, "shortest_distances_of_other_pairs_Å": {"K–Cd": 3.78, "K–Ge": 3.86}, "lowest_mixture_of_other_formulas": [{"formula": "KGe3As3", "space_group": "Pbam", "share_of_atoms": 0.467, "formation_energy_eV_per_atom": -0.263, "structure_is_by_analogy": true}, {"formula": "KCdAs", "space_group": "P4/nmm", "share_of_atoms": 0.289, "formation_energy_eV_per_atom": -0.555, "structure_is_from": "the Materials Project"}, {"formula": "KCd4As3", "space_group": "R-3m", "share_of_atoms": 0.207, "formation_energy_eV_per_atom": -0.335, "structure_is_from": "the Materials Project"}, {"formula": "K3As7", "space_group": "Pbca", "share_of_atoms": 0.037, "formation_energy_eV_per_atom": -0.446, "structure_is_from": "the Materials Project"}], "energy_above_that_mixture_meV_per_atom": -23}, "measured": ["Measured at 173 K: a = 8.004 Å, b = 8.402 Å, c = 8.703 Å, α = 71.02°, β = 75.26° and γ = 73.75° (Khatun et al., Inorganic Chemistry, 2014; COD 4340338). The relaxed volume is 0.8% smaller. In the measured cell, the relaxed fractional coordinates put every atom within 0.02 Å of its measured place.", "Measured: volume 26.13 Å³/atom (173 K, diffraction)."], "structure": {"cell": {"a": 7.96, "b": 8.376, "c": 8.704, "alpha": 71.16, "beta": 75.23, "gamma": 73.76}, "sites": [["K", "2i", 0.0442, 0.2299, 0.1777], ["K", "2i", 0.0601, 0.1942, 0.6899], ["Cd", "2i", 0.4749, 0.8286, 0.6664], ["Cd", "2i", 0.4934, 0.8987, 0.1855], ["Ge", "2i", 0.3397, 0.5515, 0.5268], ["Ge", "2i", 0.4537, 0.5857, 0.0995], ["As", "2i", 0.2494, 0.4444, 0.3333], ["As", "2i", 0.2577, 0.8704, 0.465], ["As", "2i", 0.2704, 0.4088, 0.8206], ["As", "2i", 0.291, 0.8725, 0.9666]], "relaxed_in": "r²SCAN+rVV10", "before_relaxation": {"source": "a measured one from the Crystallography Open Database", "space_group": "P-1", "cell": {"a": 8.004, "b": 8.402, "c": 8.703, "alpha": 71.02, "beta": 75.26, "gamma": 73.75}, "sites": [["K", "2i", 0.0432, 0.2321, 0.1768], ["K", "2i", 0.0583, 0.1948, 0.6908], ["Cd", "2i", 0.4748, 0.8271, 0.6661], ["Cd", "2i", 0.4939, 0.8976, 0.185], ["Ge", "2i", 0.3408, 0.5519, 0.526], ["Ge", "2i", 0.4541, 0.5855, 0.0992], ["As", "2i", 0.2508, 0.4444, 0.3332], ["As", "2i", 0.2594, 0.8705, 0.4638], ["As", "2i", 0.272, 0.4087, 0.8201], ["As", "2i", 0.2933, 0.8722, 0.9651]]}}, "notes_on_the_results": {"notes": ["Through its 4 As, Cd1 shares edges with 2 Cd, and corners with 2 Cd (Cd–As–Cd 98 to 117°) and 5 Ge. Through its 4 As, Cd2 shares edges with 2 Cd and 1 Ge, and corners with 2 Cd (Cd–As–Cd 98 to 117°) and 3 Ge. Through its 3 As, Ge1 shares corners with 5 Cd and 2 Ge (Ge–As–Ge 92 to 98°). Through its 3 As, Ge2 shares an edge with 1 Cd, and corners with 3 Cd and 2 Ge (Ge–As–Ge 92 to 98°). That count leaves out K.", "The formation energy is relative to bcc K, hcp Cd, diamond Ge and grey As.", "The relaxed crystal is itself among the listed phases, one from the Materials Project, and the Materials Project or the COD lists a sample in its space group.", "No moments survive from a start with parallel spins.", "The band gap is indirect, from the zone-boundary point k = (0, 0.5, 0) to Γ. The least direct gap lies at Γ. Here k is in the reciprocal axes of the conventional cell.", "At its size, the gap in r²SCAN+rVV10 is typically 20 to 40% too narrow, by our tests, and can be under half the real one."]}, "run_times": {"relaxation_and_ground_state": ["r²SCAN+rVV10 single point (20 atoms, 3×3×3 k-mesh, spin-polarised): 50 s on 4 vCPUs (Intel Xeon 6975P-C).", "r²SCAN+rVV10 single point (20 atoms, 80 k-points): 45 s on 16 vCPUs (Intel Xeon).", "r²SCAN+rVV10 relaxation (20 atoms, 3×3×3 k-mesh, 9 steps): 65 s on 16 vCPUs (Intel Xeon).", "r²SCAN+rVV10 single point with band energies, 2 runs (20 atoms, 3×3×3 k-mesh): 25 s (bands at 92 k-points) and 47 s (bands at 44 k-points) on 16 vCPUs.", "r²SCAN+rVV10 single point with band energies (20 atoms, 3×3×3 k-mesh, bands at 15 k-points): 24 s on 4 vCPUs (Intel Xeon 6975P-C).", "Together these used 53 vCPU-minutes."]}}